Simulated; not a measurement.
{"formula": "MgPdAu2", "space_group": "I-4m2", "property": "orbital make-up of the electronic states", "method": {"name": "r²SCAN, with Löwdin's projections of the states", "program": "our DFT code", "known_error": "In our tests on 61 crystals, our DFT code and VASP agreed within 0.05 eV on a centre and 1 point on a share nine times in ten, but another choice of orbitals often changes a share by 10 to 60% of itself, and typically moves a centre by 0.1 eV, or by 0.3 for an early metal's d and 0.7 for a metal's p."}, "notes": ["Our DFT code projects the states on free atoms' orbitals, made orthogonal by Löwdin's method, and our own script averages over energy, so counts and shares are approximate.", "A shell's centre is the mean energy of the middle 80% of its filled states, over all its element's atoms, and its marks are the means around their 10% and 90% points. Its count includes its share of the bonds, so a formally empty shell has one too.", "Energies are from the Fermi level, and states are counted down to −12 eV. A shell may have gaps between its marks, so its centre is a mean and needn't be a level. Weight in a distant band can pull a mark far out, and the centre too.", "Densities of states are of both spins, and are converged to about 5%, except beside narrow peaks and in dips. Those at the Fermi level are averaged over about 0.1 eV, so beside a steep edge they take in its tail.", "These states are calculated without spin–orbit coupling, which would split Au 5d."], "caution": "Some of these results are doubtful; see the notes after them.", "structure": {"cell": {"a": 4.041, "c": 8.091}, "sites": [["Mg", "2a", 0, 0, 0], ["Pd", "2c", 0, 0.5, 0.25], ["Au", "2b", 0, 0, 0.5], ["Au", "2d", 0, 0.5, 0.75]], "relaxed_in": "r²SCAN", "starting_structure": "a calculated one from the Alexandria database"}, "values": {"filled_shells": {"Pd 4d": {"electrons_per_atom": 9.6, "centre_eV": -2.58, "lower_mark_eV": -5.1, "upper_mark_eV": -1.4}, "Au 5d": {"electrons_per_atom": 9.8, "centre_eV": -4.68, "lower_mark_eV": -6.1, "upper_mark_eV": -2.5}}, "states_at_the_fermi_level_per_eV_per_atom": 0.23, "mean_states_per_eV_per_atom_in_ranges_from_the_fermi_level": {"−1.5 to 0 eV": 0.42, "−0.3 to 0 eV": 0.24, "0 to 0.3 eV": 0.23, "0 to 1.5 eV": 0.28}, "shares_at_the_fermi_level_percent": {"Pd 4d": 16, "Au 5d": 11, "the rest": 73}, "states_at_the_fermi_level_per_eV_per_atom_of_its_element": {"Pd 4d": 0.15, "Au 5d": 0.052}}, "ground_state": {"method": "r²SCAN", "program": "our DFT code", "energy_above_hull_meV_per_atom": 33, "magnetic_order": "none"}, "notes_on_the_results": {"notes": ["Within 1.5 eV of the Fermi level the density of states, per eV and atom and averaged over about 0.1 eV, is highest (1.02) at the lower end of that range. Within 1.5 eV of the Fermi level it is lowest (0.23) at the Fermi level.", "The rest of the states lies in shells that aren't named, such as most elements' outer s, or in no orbital, as between the atoms. At the Fermi level it is so large that the named shells are a poor description. Most metals' empty p shells aren't projected on, so their neighbours' counts and shares take in part of that weight.", "The remaining notes are on the crystal's structure and ground state.", "The crystal lies 33 meV per atom above another structure of this formula, one from Alexandria in space group P4/mmm."]}, "run_times": {"this_property": ["Our DFT code, r²SCAN single point with density of states (4 atoms, 10×10×10 k-mesh, 18×18×18 k-mesh for the density of states): 34 s on 4 vCPUs (AMD EPYC)."]}}